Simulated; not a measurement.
{"formula": "LiSrAl3N4", "space_group": "P-1", "property": "relaxed structure and ground state", "method": {"name": "r²SCAN", "program": "ABINIT 10.8.3", "in_general": "The crystal is relaxed with density functional theory in ABINIT, a plane-wave PAW code, using r²SCAN, a meta-GGA functional, with spin. DFT starts from a learned potential's guess (PET-MAD or PET-OMat) where that lies near the starting structure, and from the starting structure too where the guess goes far. A few collinear magnetic orders are tried wherever a moment survives, and the relaxation keeps the starting symmetry unless such an order lowers it. All this is at 0 K, for perfectly ordered crystals, without zero-point energy, spin–orbit coupling, a Hubbard U or long-range dispersion forces. ABINIT's PAW files are the JTH set, which was made with PBE.", "caveats": ["With this program's PAW files, the formation energies of some oxides, nitrides and fluorides lay 0.04 to 0.07 eV per atom from another program's in tests."]}, "values": {"volume_Å3_per_atom": 11.48, "density_g_per_cm3": 3.72, "formation_energy_eV_per_atom": -1.355, "band_gap_eV": 3.45, "least_direct_gap_eV": 3.65, "magnetic_order": "none"}, "structure": {"cell": {"a": 5.837, "b": 7.473, "c": 9.913, "alpha": 83.69, "beta": 76.84, "gamma": 79.61}, "sites": [["Li", "2i", 0.0313, 0.1738, 0.3882], ["Li", "2i", 0.2897, 0.3203, 0.8552], ["Sr", "2i", 0.4762, 0.1159, 0.1284], ["Sr", "2i", 0.4959, 0.3658, 0.3729], ["Al", "2i", 0.0311, 0.9391, 0.1244], ["Al", "2i", 0.0522, 0.4544, 0.6233], ["Al", "2i", 0.0635, 0.7034, 0.867], ["Al", "2i", 0.3216, 0.0569, 0.6003], ["Al", "2i", 0.3251, 0.5596, 0.1019], ["Al", "2i", 0.3321, 0.7913, 0.3524], ["N", "2i", 0.115, 0.4169, 0.2203], ["N", "2i", 0.1264, 0.145, 0.9957], ["N", "2i", 0.1512, 0.6322, 0.4715], ["N", "2i", 0.1593, 0.9091, 0.7387], ["N", "2i", 0.3022, 0.7909, 0.1672], ["N", "2i", 0.3305, 0.2953, 0.6439], ["N", "2i", 0.3376, 0.0227, 0.4115], ["N", "2i", 0.3486, 0.5685, 0.9077]], "relaxed_in": "r²SCAN", "starting_structure": "a calculated one from the Materials Project", "before_relaxation": {"space_group": "P-1", "cell": {"a": 5.885, "b": 7.531, "c": 9.998, "alpha": 83.58, "beta": 76.82, "gamma": 79.55}, "sites": [["Li", "2i", 0.0327, 0.1745, 0.3875], ["Li", "2i", 0.2906, 0.3201, 0.8559], ["Sr", "2i", 0.4762, 0.1165, 0.1283], ["Sr", "2i", 0.4975, 0.3653, 0.3737], ["Al", "2i", 0.0309, 0.9382, 0.1246], ["Al", "2i", 0.052, 0.4543, 0.6234], ["Al", "2i", 0.0642, 0.7037, 0.867], ["Al", "2i", 0.3211, 0.0572, 0.6], ["Al", "2i", 0.3244, 0.559, 0.1023], ["Al", "2i", 0.3319, 0.7915, 0.3521], ["N", "2i", 0.1137, 0.4163, 0.2202], ["N", "2i", 0.1263, 0.1449, 0.9961], ["N", "2i", 0.1512, 0.6319, 0.4711], ["N", "2i", 0.1591, 0.9097, 0.7389], ["N", "2i", 0.302, 0.7906, 0.1673], ["N", "2i", 0.3308, 0.2953, 0.644], ["N", "2i", 0.338, 0.0226, 0.4116], ["N", "2i", 0.3492, 0.5691, 0.9077]]}}, "notes_on_the_results": {"notes": ["Relaxed LiSrAl₃N₄: space group P-1, 36 atoms in the primitive cell, 11.48 Å³ per atom, 3.72 g/cm³", "Neighbours: Li1 and Li2 have 4 N (3 at 1.98 to 2.09 and 1 at 2.35 to 2.36 Å) [LiN₄, with angles of 88 to 122°]. Sr1 and Sr2 have 8 N at 2.64 to 2.98 Å [SrN₈ cube; more N from 3.54 Å]. Al1 and Al4 have 4 N at 1.86 to 1.96 Å and 2 Al at 2.62 to 2.64 Å [AlN₄, with angles of 94 to 119°]. Al2, Al3, Al5 and Al6 have 4 N at 1.87 to 1.97 Å and 1 Al at 2.63 to 2.64 Å [AlN₄, with angles of 93 to 119°]. N1 and N5 have 3 Al at 1.87 to 1.89 Å, 1 Li at 2.35 to 2.36 Å and 2 Sr at 2.75 to 2.98 Å. N2, N3, N4, N6, N7 and N8 have 3 Al at 1.86 to 1.97 Å, 1 Li at 1.98 to 2.09 Å and 2 Sr at 2.64 to 2.88 Å. The shortest Li–Al distance is 2.70 Å, Sr–Al 3.09 Å, Sr–Sr 3.17 Å, Li–Sr 3.22 Å and Li–Li 3.24 Å.", "Formation energy: −1.355 eV per atom, from bcc Li (space group Im-3m), fcc Sr (space group Fm-3m, ferromagnetic in r²SCAN, unlike the real metal; the moments lower it by about 8 meV per atom), fcc Al (space group Fm-3m) and N₂ molecules.", "Magnetism: no moments survive from a start with parallel spins.", "Band gap (r²SCAN): 3.45 eV, indirect, from a point near k = (0.13, 0.32, 0.5) to the zone-boundary point k = (0.5, 0.5, 0.5). The least direct gap is 3.65 eV, at a point near k = (0.22, 0.39, 0.54). Here k is in the reciprocal axes of the conventional cell."]}, "run_times": {"this_calculation": ["The learned potential PET-MAD, first guess at the structure, which DFT may not use (36 atoms): 16 s on 4 vCPUs (AMD EPYC).", "ABINIT, r²SCAN single point, 2 runs (36 atoms): 8.3 min (18 k-points, spin-polarised, light settings) and 11 min (60 k-points) on 16 vCPUs (Intel Xeon).", "The learned potential PET-OMat, finite-difference Hessian to precondition DFT's relaxation (36 atoms): 20 s on 4 vCPUs (Intel Xeon).", "ABINIT, r²SCAN relaxation (36 atoms, 18 k-points, 2 steps): 10 min on 16 vCPUs (Intel Xeon).", "ABINIT, r²SCAN single point with band energies (36 atoms, 30 k-points, bands at 200 k-points): 19 min on 16 vCPUs (Intel Xeon).", "Together these used 13 vCPU-hours."]}}